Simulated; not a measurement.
{"formula": "MgRu2Ge", "space_group": "Cmcm", "property": "electric field gradients and quadrupole couplings", "method": {"name": "r²SCAN", "program": "dft", "known_error": "In our tests on 74 crystals, 83 quadrupole couplings of various elements lay typically 10% from the measured ones, and within 25% four times in five, though small ones can be far off."}, "notes": ["The gradients are for atoms at rest. Vzz is the tensor's principal value of largest size. A coupling is the size of eQVzz/h, for the isotope's tabulated quadrupole moment Q (Stone, IAEA, INDC(NDS)-0833, 2021)."], "caution": "Some of these results are doubtful; see the notes after them.", "structure": {"cell": {"a": 3.011, "b": 10.665, "c": 7.353}, "sites": [["Mg", "4c", 0, 0.0258, 0.25], ["Ru", "8f", 0, 0.3644, 0.0225], ["Ge", "4c", 0, 0.7648, 0.25]], "relaxed_in": "r²SCAN", "starting_structure": "a calculated one from the Alexandria database"}, "values": {"sites": {"Mg": {"Vzz_1e21_V_per_m2": -0.97, "asymmetry": 0.84, "Vzz_axis": "along c", "isotope": "25Mg", "quadrupole_coupling_size_MHz": 4.66, "highest_NQR_line_MHz": 1.27}, "Ru": {"Vzz_1e21_V_per_m2": 1.65, "asymmetry": 0.66, "isotope": "101Ru", "quadrupole_coupling_size_MHz": 18.4, "highest_NQR_line_MHz": 5.14}, "Ge": {"Vzz_1e21_V_per_m2": 9.1, "asymmetry": 0.91, "isotope": "73Ge", "quadrupole_coupling_size_MHz": 43.1, "highest_NQR_line_MHz": 6.68}}}, "ground_state": {"method": "r²SCAN", "program": "dft", "energy_above_hull_meV_per_atom": 111, "magnetic_order": "none"}, "notes_on_the_results": {"notes": ["At Ru and Ge, a coarser mesh of k-points may change the gradient by up to a quarter, or by 0.04 × 10²¹ V/m² where it is small.", "Where the asymmetry is near 1, Vzz's sign and axis say little."]}, "run_times": {"this_property": ["r²SCAN single point with electric field gradients, 2 runs (8 atoms): 16 s (1,800 k-points) and 30 s (3,402 k-points) on 16 vCPUs (Intel Xeon)."]}}